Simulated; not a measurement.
{"formula": "Li3Sc3SnGe2", "space_group": "P-62m", "property": "plasma frequency and Fermi velocity", "method": {"name": "r²SCAN", "program": "The DFT code and BoltzTraP2 26.3.1", "known_error": "In our tests on 28 metals, its plasma frequencies missed the measured ones by 13% in the median and were mostly too high, most of all in the magnets Fe and FeSn, at 1.7 and 2.6 times the measured."}, "notes": ["BoltzTraP2 interpolated the bands from 288 irreducible k-points. The sums over the Fermi surface are at 300 K, without spin–orbit coupling. The plasma frequency is Drude's, unscreened. All electrons are taken to have one mean free path λ, which isn't calculated. Correlations that make electrons heavier are left out."], "structure": {"cell": {"a": 6.741, "c": 4.172}, "sites": [["Li", "3f", 0.2427, 0, 0], ["Sc", "3g", 0.5476, 0, 0.5], ["Sn", "1b", 0, 0, 0.5], ["Ge", "2c", "1/3", "2/3", 0]], "relaxed_in": "r²SCAN", "starting_structure": "a calculated one from the Open Quantum Materials Database"}, "values": {"plasma_frequency_eV": 1.62, "rms_fermi_velocity_1e5_m_per_s": 4.02, "resistivity_times_mean_free_path_1e-16_ohm_m2": 78.3, "lowest_plasma_frequency_eV": 1.46, "highest_plasma_frequency_eV": 1.9, "resistivity_times_mean_free_path_along_best_axis_1e-16_ohm_m2": 57.3, "resistivity_times_mean_free_path_along_worst_axis_1e-16_ohm_m2": 95.8}, "ground_state": {"method": "r²SCAN", "program": "dft", "energy_above_hull_meV_per_atom": 0, "magnetic_order": "none"}, "notes_on_the_results": {"notes": ["The plasma frequency is 1.46 eV in the ab plane and 1.90 along c, with a root mean square of 1.62. On their own k-mesh, these sums have 0.11 states per eV and atom at the Fermi level.", "The resistivity times λ is 95.8 × 10⁻¹⁶ Ω m² in the ab plane and 57.3 along c, with a harmonic mean of 78.3."]}, "run_times": {"this_property": ["r²SCAN single point with band energies, 2 runs (9 atoms, 360 k-points): 14 s (bands at 48 k-points) and 17 s (bands at 126 k-points) on 4 vCPUs (Intel Xeon).", "r²SCAN single point with band energies, 3 runs (9 atoms, 360 k-points): from 11 s (bands at 288 k-points) to 12 s (bands at 320 k-points) on 16 vCPUs (Intel Xeon), summing to 35 s.", "BoltzTraP2, band interpolation and Boltzmann transport, 3 runs (9 atoms, 5 bands): from 3 s (48 irreducible k-points) to 4 s (288 irreducible k-points) on 4 vCPUs (AMD EPYC), summing to 10 s.", "Together these used 12 vCPU-minutes."]}}